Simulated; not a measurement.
{"formula": "TeO3", "space_group": "Pnma", "property": "band gap", "method": {"name": "HSE06, without phonons or spin–orbit coupling, but for the values that name the coupling", "program": "dft", "known_error": "In our tests on 150 semiconductors to which it gave 1 to 4 eV, HSE06 missed the measured gap by 0.3 eV on average, and was up to about 1 eV too narrow in ionic ones."}, "notes": ["HSE06's band edges were sought on its k-mesh, at points where the ground state's bands lie at or near their edges, and where its own levels pointed to a narrower gap. So a place that symmetry doesn't fix is usually taken from those bands, and is only rough.", "The change that spin–orbit coupling makes to the gap is from HSE06 made self-consistent with it.", "Coordinates of k are in the reciprocal axes of the conventional cell."], "values": {"band_gap_eV": 2.86, "gap_type": "indirect, but nearly direct", "valence_top_at": "near k = (0, 0.33, 0)", "conduction_bottom_at": "Γ", "least_direct_gap_eV": 2.88, "least_direct_gap_at": "Γ", "band_gap_with_spin_orbit_eV": 2.87, "least_direct_gap_with_spin_orbit_eV": 2.88}, "measured": ["Measured on TeO3 (R-3c): band gap 3.1 eV (reanalysis of a published diffuse reflectance spectrum).", "Measured on TeO3 (VF3-type rhombohedral (phase I, beta-TeO3), R-3c): band gap 3.25 eV (powder)."], "structure": {"cell": {"a": 5.201, "b": 7.252, "c": 5.006}, "sites": [["Te", "4a", 0, 0, 0], ["O", "4c", 0.0255, 0.25, 0.1231], ["O", "8d", 0.1907, 0.0608, 0.6848]], "relaxed_in": "r²SCAN", "starting_structure": "a calculated one from the Materials Project"}, "ground_state": {"method": "r²SCAN", "program": "dft", "energy_above_hull_meV_per_atom": 17, "band_gap_eV": 1.9, "band_gap_with_spin_orbit_eV": 1.9, "magnetic_order": "none"}, "notes_on_the_results": {"notes": ["At their nearest, the two edges' k-points lie 0.29 Å⁻¹ apart.", "The remaining notes are on the crystal's structure and ground state.", "The crystal lies 17 meV per atom above another structure of this formula, a measured one (COD 7035629) in space group R-3c."]}, "run_times": {"this_property": ["HSE06 single point with band energies, 2 runs (16 atoms, bands at 1 k-point): 15 s (24 k-points) and 18 s (64 k-points) on 16 vCPUs (AMD EPYC).", "HSE06+SOC single point with band energies (16 atoms, 24 k-points, bands at 1 k-point): 1.9 min on 16 vCPUs (AMD EPYC).", "Together these used 38 vCPU-minutes."]}}